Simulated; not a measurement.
{"formula": "RbYMnSe3", "space_group": "Cmcm", "property": "Bader charges", "method": {"name": "r²SCAN+rVV10, with Bader's analysis of the density", "program": "our DFT code", "known_error": "In our tests on over 100 crystals, our DFT code's and VASP's mean charges of an element differed by 0.01 e in the median, and by about 0.3 e at most, in perchlorates, where our DFT code's match a calculation with all the electrons."}, "notes": ["A Bader charge is not an oxidation state: in a salt it's usually smaller, and in an alloy it also counts how the atoms share the space.", "Our own script averages the atoms' charges, and gives any maximum of the density on a bond between two like atoms of a non-metal or metalloid to those atoms.", "The remaining notes are on the crystal's structure and ground state.", "Without a U, the gap in r²SCAN+rVV10 of a compound with moments on an open d shell can be several times too narrow.", "r²SCAN+rVV10 can choose the wrong magnetic order, or give one to a crystal that really has none."], "structure": {"cell": {"a": 4.16, "b": 15, "c": 10.982}, "sites": [["Rb", "4c", 0, 0.2579, 0.25], ["Y", "4a", 0, 0, 0], ["Mn", "4c", 0, 0.5393, 0.25], ["Se", "4c", 0, 0.9408, 0.25], ["Se", "8f", 0, 0.3746, 0.5575]], "relaxed_in": "r²SCAN+rVV10", "starting_structure": "a calculated one from the Alexandria database"}, "values": {"mean_charges_e": {"Rb": 0.82, "Y": 1.95, "Mn": 1.02, "Se": -1.26}, "mean_basin_volumes_Å3": {"Rb": 28.3, "Y": 15.1, "Mn": 14.2, "Se": 37.9}}, "ground_state": {"method": "r²SCAN+rVV10", "program": "our DFT code", "energy_above_hull_meV_per_atom": 0, "magnetic_order": "antiferromagnetic"}, "run_times": {"this_property": ["Our DFT code, r²SCAN+rVV10 single point with Bader charges (24 atoms, 60 k-points, spin-polarised): 68 s on 16 vCPUs (Intel Xeon)."]}}